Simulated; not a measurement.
{"formula": "BaSr2AlO4F", "space_group": "I4/mcm", "property": "lattice thermal conductivity", "of": {"temperature_K": 300}, "method": {"name": "the phonons' Boltzmann equation with three-phonon, four-phonon and isotope scattering, and wave-like tunnelling between branches, on forces from r²SCAN", "program": "The DFT code, phono3py 4.13 and FourPhonon 1.3, with our own scripts for the force constants", "known_error": "In our test of r²SCAN near 300 K on 44 crystals that are bonded in three dimensions, it lay typically 13% above single crystals' measured values and 50% above polycrystals', and one in ten was off by a factor of 2."}, "notes": ["Ba and Sr are ordered here on sites with like surroundings, over which a real sample may mix them at random. The conductivity is the ordered model's. Scattering by disorder is left out, so the disordered alloy's may be several times lower, above all where it mixes unlike masses.", "The conductivity is a mean over directions, for the perfect lattice as it is at 0 K, whether or not that survives to this temperature.", "The force constants were fitted to the forces in 66 randomly displaced supercells, with Born charges found by perturbation theory with r²SCAN.", "The strongest bonds set the cubic forces' share, which says little of a loosely held atom.", "The carriers' medians are weighted by the heat that each mode carries, and that of the free path needn't be the product of the other two. These medians follow whichever modes still carry the heat, so more scattering can raise them.", "Branches are counted from the lowest at each wavevector.", "The phonons' mesh has 490 wavevectors, and a listed mode's share of the heat is that of all its equivalent wavevectors together. The modes nearest Γ also stand for the longer waves that the mesh misses, so their shares, and those of the lowest frequencies, depend on the mesh.", "Tunnelling between branches is in the conductivity, and is left out of the shares of the heat and of the medians.", "The grains' walls are taken to scatter every phonon. The values by axis within one grain have the bulk crystal's tunnelling.", "Wavevectors q are in the reciprocal axes of the conventional cell.", "The remaining notes are on the crystal's structure and ground state.", "The gap in r²SCAN is typically 20 to 30% too narrow, by our tests."], "values": {"conductivity_W_per_m_K": 3.5, "conductivity_by_axis_W_per_m_K": {"a": 3.4, "b": 3.4, "c": 3.5}, "isotopically_pure_conductivity_W_per_m_K": 3.5, "conductivity_in_100_nm_grains_W_per_m_K": 2.6, "conductivity_by_axis_within_one_100_nm_grain_W_per_m_K": {"a": 2.7, "b": 2.7, "c": 2.6}, "frequency_below_which_heat_is_carried_in_100_nm_grains_cm-1": {"50%": 83, "90%": 325}, "percent_of_heat_by_the_lowest_three_branches_in_100_nm_grains": 50, "lattice_thermal_diffusivity_mm2_per_s": 1.5, "isochoric_heat_capacity_MJ_per_m3_K": 2.3, "heat_carriers": {"median_free_path_nm": 17, "median_speed_km_per_s": 2.8, "median_lifetime_ps": 5.7, "percent_of_heat_capacity_that_carries_half_the_heat": 1.0}, "frequency_below_which_heat_is_carried_cm-1": {"50%": 64, "90%": 284}, "percent_of_heat_by_frequency_cm-1": {"0 to 50": 37, "50 to 100": 27, "100 to 150": 14, "150 to 200": 6, "200 to 250": 5, "250 to 300": 2, "300 to 350": 3, "350 to 400": 2, "over 400": 4}, "percent_of_heat_by_branch": {"1": 21, "2": 20, "3": 21, "4": 1, "5": 1, "6": 0, "7 to 54": 36}, "modes_that_carry_the_most_heat": [{"branch": 3, "at": "q = (1/7, 0, 0)", "equivalent_wavevectors": 4, "frequency_cm-1": 38, "speed_km_per_s": 5.4, "lifetime_ps": 22, "percent_of_heat": 5.0}, {"branch": 3, "at": "q = (0, 0, 1/5)", "equivalent_wavevectors": 2, "frequency_cm-1": 37, "speed_km_per_s": 6.0, "lifetime_ps": 43, "percent_of_heat": 4.9}, {"branch": 2, "at": "q = (1/7, 0, 1/5)", "equivalent_wavevectors": 8, "frequency_cm-1": 30, "speed_km_per_s": 3.2, "lifetime_ps": 32, "percent_of_heat": 4.2}, {"branch": 3, "at": "q = (1/7, 0, 1/5)", "equivalent_wavevectors": 8, "frequency_cm-1": 53, "speed_km_per_s": 5.5, "lifetime_ps": 8.9, "percent_of_heat": 3.4}, {"branch": 1, "at": "q = (1/7, 0, 0)", "equivalent_wavevectors": 4, "frequency_cm-1": 22, "speed_km_per_s": 3.2, "lifetime_ps": 41, "percent_of_heat": 3.3}, {"branch": 1, "at": "q = (1/7, 0, 1/5)", "equivalent_wavevectors": 8, "frequency_cm-1": 30, "speed_km_per_s": 3.2, "lifetime_ps": 22, "percent_of_heat": 2.8}, {"branch": 2, "at": "q = (1/7, 0, 0)", "equivalent_wavevectors": 4, "frequency_cm-1": 24, "speed_km_per_s": 3.4, "lifetime_ps": 26, "percent_of_heat": 2.5}, {"branch": 3, "at": "q = (1/7, 1/7, 1/5)", "equivalent_wavevectors": 8, "frequency_cm-1": 64, "speed_km_per_s": 5.0, "lifetime_ps": 6.7, "percent_of_heat": 1.9}], "heat_capacity_weighted_anharmonic_linewidth_percent_of_frequency": 2.1, "cubic_forces_at_classical_thermal_displacements_percent_of_harmonic": 16, "four_phonon_percent_of_heat_carrying_phonons_scattering": 9, "tunnelling_percent_of_conductivity": 9}, "structure": {"cell": {"a": 6.901, "c": 11.206}, "sites": [["Ba", "4a", 0, 0, 0.25], ["Sr", "8h", 0.1688, 0.6688, 0], ["Al", "4b", 0, 0.5, 0.25], ["O", "16l", 0.1385, 0.6385, 0.3535], ["F", "4c", 0, 0, 0]], "relaxed_in": "r²SCAN", "starting_structure": "a calculated one from the Materials Cloud three-dimensional crystals database, as copied in the data set Massive Atomic Diversity"}, "ground_state": {"method": "r²SCAN", "program": "dft", "energy_above_hull_meV_per_atom": 0, "magnetic_order": "none"}, "notes_on_the_results": {"notes": ["The conductivity would be 9% higher without four-phonon scattering, and unchanged in the relaxation-time approximation.", "Our own correction for the longest sound waves, which phono3py's mesh samples poorly, gives 13% of the conductivity.", "Tunnelling isn't calculated again for the mean values without four-phonon scattering, with one isotope of each element and in grains, but is held at 0.32 W/(m K).", "By the fitted force constants, the lowest optical mode at Γ is 81 cm⁻¹, moving the atoms mostly perpendicular to c, with 84% of its kinetic energy on Ba and 15% on Sr; and the lowest mode of the waves that double the cell, at q = (1/2, 0, 1/2), is 75 cm⁻¹, moving the atoms mostly perpendicular to c, with 69% of its kinetic energy on Ba and 22% on Sr.", "A separate calculation of its harmonic spectrum, by frozen waves, found no imaginary mode at its own wavevectors."]}, "run_times": {"this_property": ["Drawing of randomly displaced supercells: 2 s on 4 vCPUs (AMD EPYC).", "r²SCAN single point, 48 runs: from 7 s (90 atoms, 2 k-points) to 25 s (90 atoms, 9 k-points) on 16 vCPUs (AMD EPYC), summing to 10 min.", "r²SCAN single point, 22 runs: from 15 s (72 atoms, 2 k-points) to 22 s (54 atoms, 4 k-points) on 4 vCPUs (AMD EPYC), summing to 6.7 min.", "r²SCAN DFPT permittivity and Born charges with their ground state (18 atoms, 32 k-points, further k-points of its own for the field's response): 10 s on 16 vCPUs (AMD EPYC).", "phono3py and FourPhonon, phonon Boltzmann transport with three-phonon scattering and randomly sampled four-phonon processes, after a fit of force constants to given forces (18 atoms, 490 three-phonon q-points): 3.6 min on 16 vCPUs (Intel Xeon).", "Together these used 4.2 vCPU-hours."]}}